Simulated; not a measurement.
{"formula": "CaAu2GeS4", "space_group": "I222", "property": "relaxed structure and formation energy", "method": {"name": "r²SCAN+rVV10", "program": "our DFT code", "known_error": "On layered crystals in our tests, it missed measured formation enthalpies by 0.08 eV per atom and volumes by 1.9% on average. Its competing phases and elements may have used any of our builds. Put on one zero, their energies agreed within 0.13 meV per atom in nine of ten, but about one magnetic run in fifty ended in another state."}, "notes": ["A learned potential took the relaxation's first steps, and DFT finished it. No distortion of lower symmetry was looked for, except any that an order of spins or orbitals brings, so the crystal may be unstable against one.", "The values with spin–orbit coupling rest on a further run, with no atom moved. All the others leave it out. In our tests on six compounds, our DFT code and VASP differed by 0.01 eV per atom on average in the coupling's effect on the formation energy.", "The hull is built from a list of measured and predicted phases of these elements, in the same method. Most of those were relaxed by a learned potential and then loosely by DFT, which in a few left the potential's cell as it was.", "In our tests the cohesive energies of 22 transition metals missed by 0.4 eV per atom on average, and a compound carries its elements' errors in proportion.", "The formation energy is relative to fcc Ca, fcc Au, diamond Ge and orthorhombic S₈.", "Our list of phases has no other structure of this formula, so none was compared.", "The gap in r²SCAN+rVV10 is typically 20 to 30% too narrow, by our tests."], "caution": "Some of these results are doubtful; see the notes after them.", "values": {"formation_energy_eV_per_atom": -0.743, "energy_above_hull_meV_per_atom": 59, "cohesive_energy_eV_per_atom": 4.02, "band_gap_eV": 1.2, "gap_is_direct": false, "least_direct_gap_eV": 1.59, "density_g_per_cm3": 5.72, "volume_Å3_per_atom": 23.02, "magnetic_order": "none", "formation_energy_with_spin_orbit_eV_per_atom": -0.732, "band_gap_with_spin_orbit_eV": 1.12, "least_direct_gap_with_spin_orbit_eV": 1.52, "dimensions_of_bonding": 2, "is_polar": false, "nearest_neighbours_Å": {"Ge–S": 2.25, "Au–S": 2.32, "Ca–S": 2.79}, "neighbours": {"Ca": "4 S at 2.79 Å [CaS₄, with angles of 81, 124 and 127°]", "Au": "4 S (2 at 2.32 and 2 at 3.23 Å, the nearest two 172° apart) and 1 Au at 3.00 Å [AuS₄, with angles of 80, 102, 158 and 172°; 2 more S at 3.66 Å]", "Ge": "4 S at 2.25 Å [GeS₄ tetrahedron]", "S": "1 Ge at 2.25 Å, 2 Au at 2.32 and 3.23 Å and 1 Ca at 2.79 Å"}, "shortest_distances_of_other_pairs_Å": {"Ca–Ge": 3.46, "Au–Ge": 3.49, "Ca–Au": 3.71}, "lowest_mixture_of_other_formulas": [{"formula": "Ca2GeS4", "space_group": "Pnma", "share_of_atoms": 0.438, "formation_energy_eV_per_atom": -1.613, "structure_is_from": "the Materials Project"}, {"formula": "AuS", "space_group": "C2/m", "share_of_atoms": 0.25, "formation_energy_eV_per_atom": -0.089, "structure_is_from": "our own calculations"}, {"formula": "GeS2", "space_group": "I-42d", "share_of_atoms": 0.188, "formation_energy_eV_per_atom": -0.399, "structure_is_from": "the Materials Project"}, {"formula": "Au", "share_of_atoms": 0.125}], "energy_above_that_mixture_meV_per_atom": 59}, "structure": {"cell": {"a": 6.297, "b": 6.92, "c": 8.454}, "sites": [["Ca", "2a", 0, 0, 0], ["Au", "4h", 0.5, 0.2836, 0], ["Ge", "2d", 0, 0.5, 0], ["S", "8k", 0.1973, 0.3074, 0.1552]], "relaxed_in": "r²SCAN+rVV10", "before_relaxation": {"source": "a calculated one from the Alexandria database", "space_group": "I222", "cell": {"a": 6.34, "b": 7.02, "c": 9.111}, "sites": [["Ca", "2a", 0, 0, 0], ["Au", "4h", 0.5, 0.2829, 0], ["Ge", "2d", 0, 0.5, 0], ["S", "8k", 0.196, 0.3042, 0.1443]]}}, "notes_on_the_results": {"notes": ["In a separate calculation of its elastic constants at 0 K, a strain lowered the structure's energy, so it came out mechanically unstable. These values are for it undistorted.", "Through its 4 S, Ca shares edges with 2 Ge, and corners with 8 Au. Through its 4 S, Au shares corners with 4 Ca, 4 Au (Au–S–Au 144°) and 4 Ge. Through its 4 S, Ge shares edges with 2 Ca, and corners with 8 Au.", "The strongest bonds, judged by their lengths, form layers, and the shortest contact between those is Au–S at 3.23 Å.", "No moments survive from a start with parallel spins.", "The band gap is indirect, from the zone-boundary point k = (0, 0, 1) to Γ. The least direct gap lies at the zone-boundary point k = (0, 0, 1). Here k is in the reciprocal axes of the conventional cell."]}, "run_times": {"relaxation_and_ground_state": ["The learned potential PET-MAD, first guess at the structure, which DFT may not use (8 atoms): 19 s on 4 vCPUs (Intel Xeon).", "Our DFT code, r²SCAN+rVV10 single point, 2 runs (8 atoms): 8 s (45 k-points) and 13 s (48 k-points, spin-polarised) on 4 vCPUs (AMD EPYC).", "Our DFT code, r²SCAN+rVV10 relaxation (8 atoms, 48 k-points, 8 steps): 20 s on 4 vCPUs (AMD EPYC).", "Our DFT code, r²SCAN+rVV10 relaxation (8 atoms, 6×6×6 k-mesh, 5 steps): 17 s on 16 vCPUs (AMD EPYC).", "Our DFT code, r²SCAN+rVV10 single point with band energies, 2 runs (8 atoms, 4×4×4 k-mesh): 11 s (bands at 8 k-points) and 20 s (bands at 76 k-points) on 4 vCPUs (AMD EPYC).", "Our DFT code, r²SCAN+rVV10+SOC single point with band energies (8 atoms, 45 k-points, bands at 9 k-points): 9 s on 16 vCPUs (AMD EPYC).", "Together these used 13 vCPU-minutes."]}}